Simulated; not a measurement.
{"formula": "CdZn4Te4Se", "space_group": "Imm2", "property": "point defect", "of": {"defect": "Cd on Zn's site", "site": ["Zn", "4d", 0, 0.2029, 0.0334]}, "method": {"name": "HSE06 supercell at one k-point, with the atoms held where r²SCAN+rVV10 left them after a search in PBEsol, and corrected for its size", "program": "VASP 6.6.1, with our DFT code for the band gap and the permittivities, and pydefect 0.10.1 for the correction"}, "notes": ["An electron that might trap itself beside it wasn't sought. Only the nearest neighbours are listed, so longer bonds may be left out.", "The remaining notes are on the crystal's structure and ground state.", "The gap in r²SCAN+rVV10 is typically 20 to 30% too narrow, by our tests.", "With spin–orbit coupling a gap in r²SCAN+rVV10 is usually too narrow, so it needn't be nearer the real one than the gap without."], "values": {"host_band_gap_eV": 2.03, "stable_charges": [0], "transition_levels": []}, "structure": {"cell": {"a": 4.304, "b": 21.417, "c": 6.097}, "sites": [["Cd", "2a", 0, 0, 0], ["Zn", "4d", 0, 0.2029, 0.0334], ["Zn", "4d", 0, 0.4032, 0.0313], ["Te", "4d", 0, 0.1029, 0.2845], ["Te", "4d", 0, 0.3027, 0.2844], ["Se", "2b", 0, 0.5, 0.2459]], "relaxed_in": "r²SCAN+rVV10", "starting_structure": "a calculated one, made by putting other elements into a structure from the Materials Project or the Crystallography Open Database and relaxing it with the learned potential PET-OMat"}, "ground_state": {"method": "r²SCAN+rVV10", "program": "our DFT code", "energy_above_hull_meV_per_atom": 13, "magnetic_order": "none"}, "notes_on_the_results": {"notes": ["Charges from +2 to −2 were calculated, in a supercell of 50 atoms whose images lie 10.5 Å apart. There, at one mean-value k-point, away from Γ, VASP relaxed 18 defect structures with PBEsol, and then, with r²SCAN+rVV10, the best at each charge that the defect held. A relaxation stops, often at its first step in the second functional, once it is predicted to gain under 4 meV more in the first or 8 meV in the second, and that gain is counted. One that runs out of steps may have up to 50 meV left. The size correction (after Kumagai and Oba) uses a static permittivity of 10.3. Of two sites it is on the one that is lowest at a charge of 0, by 0.02 eV in PBEsol. Its other charges were started only there, and on another site its levels may differ.", "VASP then ran HSE06 on one of the defect's structures and on the perfect cell, with the atoms held. Those are the states that were stable in r²SCAN or might become so, and the hybrid hasn't tested any other charge. The valence-band top is the perfect cell's highest level, moved by r²SCAN's step from its k-point to the true top, and the gap of 2.0 eV is HSE06's by our DFT code. These values leave out spin–orbit coupling, which narrows the ground state's gap by 0.23 eV.", "The defect is neutral at every Fermi level, with no level found in the gap. No positive state was found to be stable in the gap. No negative state was found to be stable in the gap.", "Counting from the valence-band top, the study from r²SCAN+rVV10's energies, in the same gap, has no level in the gap.", "At a charge of 0, it has 4 Te at 2.78 Å, where Zn had 4 Te at 2.63 Å."], "on_the_method": {"known_error": "This sort of defect wasn't checked systematically, but donors' levels deeper than 0.1 eV were 0.3 eV from measured ones on average, and anion vacancies' 0.5 eV."}}, "run_times": {"this_property": ["Our DFT code, r²SCAN single point, 2 runs (10 atoms): 8 s (36 k-points) and 19 s (200 k-points) on 4 vCPUs (AMD EPYC 9R45).", "Our DFT code, r²SCAN single point with band energies, 2 runs (10 atoms, 36 k-points): 14 s (bands at 4 k-points) and 42 s (bands at 60 k-points) on 4 vCPUs (Intel Xeon).", "Our DFT code, HSE06 single point (10 atoms, 48 k-points): 87 s on 16 vCPUs (AMD EPYC).", "Our DFT code, r²SCAN single point with band energies (10 atoms, 100 k-points, bands at 4 k-points): 13 s on 4 vCPUs (AMD EPYC).", "Our DFT code, r²SCAN DFPT Γ-point phonons, permittivity and Born charges with their ground state (10 atoms, 64 k-points, 432-point k-mesh for the density and further k-points of its own for the field's response): 2.0 min on 16 vCPUs (AMD EPYC).", "pydefect, finite-size charge corrections, 14 runs: 2 to 3 s each on 4 vCPUs, summing to 29 s.", "Its runs, timed or not, include those on the perfect crystal, and the semilocal search for the defect's structures."]}}